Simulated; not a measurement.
{"series": "A molecule parts over two of the surface's atoms (the proton's relay: none; the surface: fluorinated rutile GeO₂(110), with 5.6 terminal F and 5.6 bridging F per nm²; the site: 2; the cation's halogens: F₂; the atoms to which its halves are drawn: Ge and O)", "what_changes": "the etchant", "about": "These values are gathered from the members' own records, and the series may have further members that aren't given here. A pair of members is compared in the methods that have both. The methods disagree on it if two put it in opposite orders, each by more than any stated margin, and it's otherwise too close to tell if one is within that margin. Signs are counted likewise. A percentage is null where the mean size is within the margin. Agreement between methods doesn't show that they're right.", "quantities": [{"quantity": "the adsorption energy, in eV", "methods_and_checks": ["Plane-wave PAW DFT on slabs in VASP 6.6.1, with no zero-point terms. A learned potential proposed the structures, r²SCAN+rVV10 converged them, and any other method is a single point on those. This sort of step hasn't been checked against measurements. Where 17 saddles from the same search were set against experiments, mostly for small molecules on silicon and metals, r²SCAN+rVV10's energy from the gas was off by 0.38 eV on average (70% of their mean size), and too low in 16. These checks, and any counts of repeated searches, are from calculations in our DFT code, another code. The quickest 26 of 28 steps that were searched afresh in both codes had the same sort of outcome, though in one a search found only a part of the path. Their r²SCAN+rVV10 barriers and other energies differed by a mean 0.018 eV (under 2%), and by at most 0.05 eV but for two reaction energies (0.13 and 0.28 eV), whose searches probably found different products. The other 2 weren't compared. RPBE has no dispersion term, so can put a state that dispersion binds, as it does a large adsorbed molecule, far too high. The methods' agreement is therefore also counted without it."], "members": [{"member": "HCl", "note": "Its own record lists a doubt.", "r²SCAN+rVV10": -0.28, "HSE06-D3(BJ)": -0.27, "rev-vdW-DF2": -0.23, "RPBE": 0.02}, {"member": "HF", "note": "Its own record lists a doubt.", "r²SCAN+rVV10": -0.36, "HSE06-D3(BJ)": -0.28, "rev-vdW-DF2": -0.26, "RPBE": -0.01}], "agreement": {"margin": 0.03, "all methods but RPBE": {"on_each_member's_sign": {"agree": 2, "disagree": 0}, "on_each_pair's_order": {"agree": 0, "disagree": 0, "too_close_to_tell": 1}}, "all methods": {"on_each_member's_sign": {"agree": 0, "disagree": 0, "too_close_to_tell": 2}, "on_each_pair's_order": {"agree": 0, "disagree": 0, "too_close_to_tell": 1}}, "HSE06-D3(BJ) against r²SCAN+rVV10": {"on_each_member's_sign": {"agree": 2, "disagree": 0}, "on_each_pair's_order": {"agree": 0, "disagree": 0, "too_close_to_tell": 1}, "mean_difference": 0.045, "mean_absolute_difference_as_percent_of_the_mean_size": 14.1, "mean_absolute_difference_in_changes_between_members_as_percent_of_their_mean_size": 87.5}, "rev-vdW-DF2 against r²SCAN+rVV10": {"on_each_member's_sign": {"agree": 2, "disagree": 0}, "on_each_pair's_order": {"agree": 0, "disagree": 0, "too_close_to_tell": 1}, "mean_difference": 0.075, "mean_absolute_difference_as_percent_of_the_mean_size": 23.4, "mean_absolute_difference_in_changes_between_members_as_percent_of_their_mean_size": 62.5}, "RPBE against r²SCAN+rVV10": {"on_each_member's_sign": {"agree": 0, "disagree": 0, "too_close_to_tell": 2}, "on_each_pair's_order": {"agree": 0, "disagree": 0, "too_close_to_tell": 1}, "mean_difference": 0.325, "mean_absolute_difference_as_percent_of_the_mean_size": 101.6, "mean_absolute_difference_in_changes_between_members_as_percent_of_their_mean_size": 62.5}}}]}